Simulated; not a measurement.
{"formula": "Ba2ZnBi2", "space_group": "Ibam", "property": "point defect", "of": {"defect": "La on Ba's site"}, "method": {"name": "DD-RSH-CAM supercell at one k-point, with the atoms held where r²SCAN+rVV10 left them after a search in PBEsol, and corrected for its size", "program": "VASP 6.6.1, with our DFT code for the band gap and the permittivities, and pydefect 0.10.1 for the correction", "known_error": "Seventeen donors' levels were 0.19 eV from measured ones on average, but the six deeper than 0.1 eV were 0.4 off and the worst 1.7."}, "notes": ["Charges from +1 to −1 were calculated, in a supercell of 50 atoms whose images lie 13.4 Å apart. There, at one mean-value k-point, away from Γ, VASP relaxed ten defect structures with PBEsol, and then, with r²SCAN+rVV10, the best at each charge that the defect held. A relaxation stops, often at its first step in the second functional, once it is predicted to gain under 4 meV more in the first or 8 meV in the second, and that gain is counted. One that runs out of steps may have up to 50 meV left. The size correction (after Kumagai and Oba) uses a static permittivity of 17 to 26 by axis.", "Only the nearest neighbours are listed, so longer bonds may be left out.", "A shallow level's depth isn't the hybrid's own, since the model takes its mass and permittivity from the study in r²SCAN.", "The remaining notes are on the crystal's structure and ground state.", "Without spin–orbit coupling, the gap in r²SCAN+rVV10 of a compound of Pb, Bi or Po can be far wider than the real one, as it is in PbTe and Bi₂Te₃.", "With spin–orbit coupling a gap in r²SCAN+rVV10 is usually too narrow, so it needn't be nearer the real one than the gap without."], "caution": "Some of these results are doubtful; see the notes after them.", "values": {"host_band_gap_eV": 0.58, "stable_charges": [1, 0], "transition_levels": [{"charges": "+1/0", "above_valence_band_eV": 0.56, "below_conduction_band_eV": 0.02, "kind": "shallow donor"}]}, "structure": {"cell": {"a": 7.299, "b": 14.372, "c": 7.096}, "sites": [["Ba", "8j", 0.207, 0.3647, 0], ["Zn", "4a", 0, 0, 0.25], ["Bi", "8j", 0.2088, 0.1129, 0]], "relaxed_in": "r²SCAN+rVV10", "starting_structure": "a measured one from the Crystallography Open Database"}, "ground_state": {"method": "r²SCAN+rVV10", "program": "our DFT code", "energy_above_hull_meV_per_atom": 0, "magnetic_order": "none"}, "notes_on_the_results": {"notes": ["VASP then ran DD-RSH-CAM on two of the defect's structures and on the perfect cell, with the atoms held. Those are the states that were stable in r²SCAN or might become so, with any other spin that lay lowest in PBEsol but that neither of the two could hold, and the hybrid hasn't tested any other charge. The valence-band top is the perfect cell's highest level, moved by r²SCAN's step from its k-point to the true top, and the gap of 0.6 eV is DD-RSH-CAM's by our DFT code. Spin–orbit coupling is left out, and may narrow that gap by up to about 1 eV. DD-RSH-CAM's share of exact exchange falls from 100% at short range to 8% at long range, which is the inverse of the crystal's electronic permittivity, and is half way between at 0.4 Å.", "As the Fermi level rises through the gap, the defect's charge goes from +1 to 0. (+1/0) is shallow: no deeper state of its electron was found, and a hydrogen-like model with a calculated band mass of 0.61 free-electron masses binds it by roughly 0.02 eV. No negative state was found to be stable in the gap.", "Counting from the valence-band top, the study from r²SCAN+rVV10's energies, in HSE06's gap of 0.6 eV, has (+1/0) shallow, about 0.02 eV from the conduction-band bottom by a hydrogen-like model.", "At a charge of +1, it has 2 Zn at 3.27 Å and 6 Bi at 3.41 to 3.57 Å, where Ba had 2 Zn at 3.39 Å and 6 Bi at 3.62 to 3.68 Å.", "Where La has a partly filled d or f shell, its levels are less sure, since its structures and spins come from semilocal functionals, and a hybrid too can misplace such a shell. At a charge of −1 the extra electrons spread widely from each of the search's usual starting structures that settled in PBEsol, whose conduction band lies too low. So four distorted starting structures were relaxed again at a k-point where that band lies 0.05 eV higher. None gave a settled structure with those electrons localised in the gap. A DX centre isn't ruled out.", "The remaining notes are on the crystal's structure and ground state.", "Spin–orbit coupling takes the ground state's density of states at the Fermi level from 0.00 to 0.07 per eV per atom."]}, "run_times": {"this_property": ["Our DFT code, r²SCAN DFPT permittivity and Born charges with their ground state (10 atoms, 120 k-points, 8×8×8 k-mesh for the density and further k-points of its own for the field's response): 2.9 min on 16 vCPUs (AMD EPYC).", "Our DFT code, RPA@r²SCAN dielectric matrix at one q-point with its ground state (10 atoms, 4 k-points, 1,553 empty bands, 150 eV screening cutoff): 1.9 min on 16 vCPUs (Intel Xeon).", "Our DFT code, DD-RSH-CAM single point (10 atoms, 48 k-points): 3.1 min on 16 vCPUs (Intel Xeon).", "Our DFT code, DD-RSH-CAM's screened stand-in single point with band energies (10 atoms, 48 k-points, bands at 2 k-points): 3.8 min on 16 vCPUs (Intel Xeon).", "Our DFT code, r²SCAN single point, 2 runs (10 atoms): 9 s (32 k-points) and 12 s (120 k-points) on 4 vCPUs (AMD EPYC).", "Our DFT code, r²SCAN single point with band energies (10 atoms, 72 k-points, bands at 80 k-points): 10 s on 16 vCPUs (AMD EPYC).", "Our DFT code, r²SCAN single point with band energies (10 atoms, 72 k-points, bands at 22 k-points): 17 s on 4 vCPUs (AMD EPYC).", "Our DFT code, HSE06 single point with band energies (10 atoms, 48 k-points, bands at 2 k-points): 96 s on 16 vCPUs (Intel Xeon).", "Our DFT code, r²SCAN single point with band energies (10 atoms, 48 k-points, bands at 4 k-points): 13 s on 4 vCPUs (Intel Xeon Platinum 8488C).", "Our DFT code, r²SCAN DFPT Γ-point phonons, permittivity and Born charges with their ground state (10 atoms, 120 k-points, 7×7×7 k-mesh for the density and further k-points of its own for the field's response): 11 s on one H100 GPU.", "pydefect, finite-size charge corrections, 11 runs: 2 to 4 s each on 4 vCPUs, summing to 26 s.", "Its runs, timed or not, include those on the perfect crystal, and the semilocal search for the defect's structures."]}}